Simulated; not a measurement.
{"formula": "Sr2AcUO6", "space_group": "P2_1/c", "property": "magnetic ground state among collinear orders", "method": {"name": "r²SCAN+U (U = 1 eV on uranium)", "program": "dft", "known_error": "On oxides and halides of Ce and uranium we have tested it on only two measured magnets, which are too few to give its error."}, "notes": ["The moments are spins alone, and a site's is that within a sphere whose radius is about 0.4 of its atom's shortest bond.", "The values with spin–orbit coupling rest on a further run, with no atom moved and the spins started along c. All the others leave it out. A small change in an actinide's spin doesn't show that the coupling matters little.", "The moments on uranium are the spins alone, without the orbital moment, which opposes the spin and is usually as large or larger. The real moments on uranium, and their order, may be quite different, or they may vanish.", "In our tests on UO₂, CeO₂ and CeF₃, the gap in r²SCAN+U was about 1 to 3 eV too narrow (against the measured gaps in Chen and Kaltsoyannis, J. Phys. Chem. C 126, 11426, 2022; Lukens et al., Chemical Science, 2023; and Itoh et al., Journal of Luminescence, 2009).", "With spin–orbit coupling a gap in r²SCAN+U is usually too narrow, so it needn't be nearer the real one than the gap without."], "caution": "Some of these results are doubtful; see the notes after them.", "values": {"magnetic_order": "ferromagnetic", "kind_of_order_is_decided_in_this_method": false, "net_moment_μB_per_formula_unit": 1.0, "magnetisation_T": 0.069, "site_moments_μB": {"U": 0.9}, "with_spin_orbit": {"sizes_of_spin_moments_μB": {"U": 0.84}, "net_spin_moment_μB_per_formula_unit": 0.95}, "without_it_on_the_same_k_points": {"sizes_of_spin_moments_μB": {"U": 0.9}, "net_spin_moment_μB_per_formula_unit": 1.0}, "list_of_orders": [{"order": "spins opposed in all of the U–U pairs at 6.09 Å, half at 6.21 Å and none at 6.33 Å", "energy_meV_per_magnetic_atom": -0.2}, {"order": "spins opposed in none of the U–U pairs at 6.09 Å, half at 6.21 Å and all at 6.33 Å", "energy_meV_per_magnetic_atom": -0.1}, {"order": "parallel spins", "energy_meV_per_magnetic_atom": 0}, {"order": "spins opposed in none of the U–U pairs at 6.09 Å, half at 6.21 Å and none at 6.33 Å", "energy_meV_per_magnetic_atom": 0.1}]}, "structure": {"cell": {"a": 6.087, "b": 6.327, "c": 10.687, "beta": 124.75}, "sites": [["Sr", "4e", 0.2566, 0.048, 0.7434], ["Ac", "2a", 0, 0, 0], ["U", "2d", 0.5, 0, 0.5], ["O", "4e", 0.149, 0.0655, 0.2708], ["O", "4e", 0.264, 0.6764, 0.0537], ["O", "4e", 0.4018, 0.2183, 0.0773]], "relaxed_in": "r²SCAN+U (U = 1 eV on uranium)", "starting_structure": "a calculated one from the Alexandria database"}, "ground_state": {"method": "r²SCAN+U", "program": "dft", "energy_above_hull_meV_per_atom": 21}, "notes_on_the_results": {"notes": ["By their coarse meshes of k-points, the list's energies can be several meV off.", "The lowest orders that were compared lie within 1 meV per magnetic atom of each other, so in this method the crystal would order only below about 10 K, if at all, unless other pairs of spins couple more strongly.", "The magnetic order is undecided, since the lowest states are too close to rank with confidence. One of them has opposed spins and no net moment, and the values are for another.", "No state is clearly lower than this one, of those found from nine collinear starts. The list's distances and energies, per U, are from rougher runs with fewer k-points, on the structure relaxed from parallel spins. With the full k-points, and relaxed only where that promised a gain, the best other state lies 0.2 meV per U lower. That is so slight that parallel spins are shown by convention. The gap depends on the order: in r²SCAN+U and on the same k-points, another state, with opposed spins and no net moment, has a gap that is 0.11 eV wider. The list leaves out further states, from +0.1 up.", "The electrons with a U may settle in several states, and this is the lowest that a search found in this cell."]}}